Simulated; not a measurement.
{"formula": "SrCa2AlO", "space_group": "P4/mmm", "property": "electric field gradients and quadrupole couplings", "method": {"name": "r²SCAN", "program": "dft", "known_error": "In our tests on 74 crystals, none a known magnet or with a U, 83 quadrupole couplings lay typically 10% from the measured ones, but small ones can be far off, and in four salts with nearly degenerate d orbitals Fe's Mössbauer splittings were mostly 1.6 to 3 times too large."}, "notes": ["The gradients are for atoms at rest. Vzz is the tensor's principal value of largest size. A coupling is the size of eQVzz/h, for the isotope's tabulated quadrupole moment Q (Stone, IAEA, INDC(NDS)-0833, 2021)."], "caution": "Some of these results are doubtful; see the notes after them.", "structure": {"cell": {"a": 4.812, "c": 5.224}, "sites": [["Sr", "1a", 0, 0, 0], ["Ca", "2e", 0, 0.5, 0.5], ["Al", "1c", 0.5, 0.5, 0], ["O", "1b", 0, 0, 0.5]], "relaxed_in": "r²SCAN", "starting_structure": "a calculated one from the Alexandria database"}, "values": {"sites": {"Sr": {"Vzz_1e21_V_per_m2": -2.27, "asymmetry": 0.0, "isotope": "87Sr", "quadrupole_coupling_size_MHz": 16.8, "highest_NQR_line_MHz": 2.8}, "Ca": {"Vzz_1e21_V_per_m2": -4.09, "asymmetry": 0.2, "isotope": "43Ca", "quadrupole_coupling_size_MHz": 4.04, "highest_NQR_line_MHz": 0.862}, "Al": {"Vzz_1e21_V_per_m2": -1.35, "asymmetry": 0.0, "Vzz_axis": "along c", "isotope": "27Al", "quadrupole_coupling_size_MHz": 4.8, "highest_NQR_line_MHz": 1.44}, "O": {"Vzz_1e21_V_per_m2": -0.29, "asymmetry": 0.0, "isotope": "17O", "quadrupole_coupling_size_MHz": 0.177, "highest_NQR_line_MHz": 0.053}}}, "ground_state": {"method": "r²SCAN", "program": "dft", "energy_above_hull_meV_per_atom": 59, "magnetic_order": "antiferromagnetic", "kind_of_order_is_decided_in_this_method": false}, "notes_on_the_results": {"notes": ["The run for the nuclei lost most of the crystal's weak moments, so its values aren't those of the magnetic state.", "By Löwdin's projections, Al's p orbital along the axis of Vzz holds 1.00 electrons, and the two across it 0.84 each on average. These counts move charge from anions to cations, so they compare only between sites with like neighbours, and to about 0.03 electron. In our tests an imbalance of under 0.2 electron followed the gradient poorly.", "At Sr, Ca and O, a coarser mesh of k-points may change the gradient by up to a quarter, or by 0.04 × 10²¹ V/m² where it is small.", "The remaining notes are on the crystal's structure and ground state.", "The magnetic order is undecided, since the lowest states are too close to rank with confidence. Only some starts reach its moments, and DFT often gives such a metal moments that the real one lacks, so this one's may not be real."]}, "run_times": {"this_property": ["r²SCAN single point with electric field gradients, 2 runs (10 atoms, spin-polarised): 14 s (768 k-points) and 45 s (1,620 k-points) on 16 vCPUs (Intel Xeon).", "r²SCAN single point (10 atoms, 384 k-points, spin-polarised): 22 s on 16 vCPUs (Intel Xeon).", "Together these used 22 vCPU-minutes."]}}